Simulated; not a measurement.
{"formula": "RbCdRhF6", "space_group": "Imma", "property": "effective masses", "method": {"name": "r²SCAN without spin–orbit coupling or phonons, as the bare bands' conductivity masses, averaged over each edge's carriers at 300 K", "program": "The DFT code and BoltzTraP2 26.3.1"}, "notes": ["A carrier's mass is the harmonic mean over directions.", "The distance to the next band is the least at one k-point, among the states within 0.1 eV of the edge.", "Values are capped at 50 mₑ. A heavier mass is only rough, and the interpolation's noise can make it far too light.", "Coordinates of k are in the reciprocal axes of the conventional cell.", "The remaining notes are on the crystal's structure and ground state.", "In our tests on compounds of Rh, Ir, Pd, Pt or Au with oxygen or a halogen, the gap in r²SCAN was typically 30 to 50% narrower than HSE06's, which may itself be too wide."], "caution": "Some of these results are doubtful; see the notes after them.", "values": {"electron_mass_mₑ": 2.0, "electron_masses_by_direction_mₑ": {"along a": 0.69, "along c": 23, "along b": 29}, "electron_density_of_states_mass_mₑ": 4.6, "effective_density_of_conduction_states_at_300_K_per_cm3": 2.5e+20, "conduction_bottom_at": "Γ", "distance_to_the_next_conduction_band_eV": 1.01, "hole_mass_mₑ": 5.1, "hole_masses_by_direction_mₑ": {"along a": 1.8, "along b": 36, "along c": "over 50"}, "hole_density_of_states_mass_mₑ": 11, "effective_density_of_valence_states_at_300_K_per_cm3": 9.4e+20, "valence_top_at": "zone-boundary point k = (0, 0, 1)", "distance_to_the_next_valence_band_eV": 0.0}, "structure": {"cell": {"a": 7.555, "b": 7.605, "c": 10.693}, "sites": [["Rb", "4e", 0, 0.25, 0.621], ["Cd", "4a", 0, 0, 0], ["Rh", "4c", 0.25, 0.25, 0.25], ["F", "4e", 0, 0.25, 0.3061], ["F", "4e", 0, 0.25, 0.9005], ["F", "16j", 0.2296, 0.0624, 0.1235]], "relaxed_in": "r²SCAN", "starting_structure": "a calculated one from the Alexandria database"}, "ground_state": {"method": "r²SCAN", "program": "dft", "energy_above_hull_meV_per_atom": 32, "magnetic_order": "none"}, "notes_on_the_results": {"notes": ["The valence band comes within 0.02 eV of its top at Γ too.", "Holes, whose edge lies at the zone-boundary point k = (0, 0, 1): 1.78 mₑ along a, 35.5 along b and over 300 along c, with a harmonic mean of 5.06. Their band comes within 0.02 eV of that edge at Γ, where the gap counts as direct. Their density-of-states mass, with all bands and valleys, is 11.2 mₑ. At the edge's own wavevector, the next band lies 0.16 eV lower. Among the states within 0.1 eV of the edge, that vertical distance falls to zero.", "The gap of these bands, 1.58 eV, is well under HSE06's with spin–orbit coupling, 3.36, but HSE06 can overstate the gaps of such compounds, so either may be the nearer."], "on_the_method": {"known_error": "We have no test on bands as narrow as its holes', whose masses depend strongly on the functional, and whose real carriers often hop as small polarons."}}, "run_times": {"this_property": ["r²SCAN single point with band energies, 5 runs (18 atoms, 3×3×3 k-mesh): from 4 s (bands at 38 k-points) to 56 s (bands at 320 k-points) on 16 vCPUs (AMD EPYC), summing to 1.9 min.", "r²SCAN single point with band energies (18 atoms, 3×3×3 k-mesh, bands at 1 k-point): 16 s on 4 vCPUs (Intel Xeon).", "BoltzTraP2, band interpolation and Boltzmann transport (18 atoms, 7 bands, 490 irreducible k-points): 5 s on 4 vCPUs (AMD EPYC).", "Together these used 31 vCPU-minutes."]}}